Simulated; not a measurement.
{"formula": "CaPd2Ag", "space_group": "P4/mmm", "property": "orbital make-up of the electronic states", "method": {"name": "r²SCAN, with Löwdin's projections of the states", "program": "our DFT code", "known_error": "In our tests on 61 crystals, our DFT code and VASP agreed within 0.05 eV on a centre and 1 point on a share nine times in ten, but another choice of orbitals often changes a share by 10 to 60% of itself, and typically moves a centre by 0.1 eV, or by 0.3 for an early metal's d and 0.7 for a metal's p."}, "notes": ["Our DFT code projects the states on free atoms' orbitals, made orthogonal by Löwdin's method, and our own script averages over energy, so counts and shares are approximate.", "A shell's centre is the mean energy of the middle 80% of its filled states, over all its element's atoms, and its marks are the means around their 10% and 90% points. Its count includes its share of the bonds, so a formally empty shell has one too.", "Energies are from the Fermi level, and states are counted down to −12 eV. A shell may have gaps between its marks, so its centre is a mean and needn't be a level. Weight in a distant band can pull a mark far out, and the centre too.", "Densities of states are of both spins, and are converged to about 5%, except beside narrow peaks and in dips. Those at the Fermi level are averaged over about 0.1 eV, so beside a steep edge they take in its tail.", "The empty d shell of Ca is projected on for the shares, and not for the counts.", "The d shell of Ca is wide enough to take in part of the neighbours' states, so its weight at the Fermi level can be too high."], "caution": "Some of these results are doubtful; see the notes after them.", "structure": {"cell": {"a": 4.254, "c": 3.92}, "sites": [["Ca", "1a", 0, 0, 0], ["Pd", "2e", 0, 0.5, 0.5], ["Ag", "1c", 0.5, 0.5, 0]], "relaxed_in": "r²SCAN", "starting_structure": "a calculated one from the Alexandria database"}, "values": {"filled_shells": {"Pd 4d": {"electrons_per_atom": 9.6, "centre_eV": -2.36, "lower_mark_eV": -3.9, "upper_mark_eV": -1.3}, "Ag 4d": {"electrons_per_atom": 9.9, "centre_eV": -4.73, "lower_mark_eV": -5.2, "upper_mark_eV": -3.0}}, "states_at_the_fermi_level_per_eV_per_atom": 0.27, "mean_states_per_eV_per_atom_in_ranges_from_the_fermi_level": {"−1.5 to 0 eV": 0.67, "−0.3 to 0 eV": 0.31, "0 to 0.3 eV": 0.24, "0 to 1.5 eV": 0.19}, "shares_at_the_fermi_level_percent": {"Ca 3d": 23, "Pd 4d": 18, "Ag 4d": 2, "the rest": 57}, "states_at_the_fermi_level_per_eV_per_atom_of_its_element": {"Ca 3d": 0.25, "Pd 4d": 0.1, "Ag 4d": 0.023}}, "ground_state": {"method": "r²SCAN", "program": "our DFT code", "energy_above_hull_meV_per_atom": 38, "magnetic_order": "none"}, "notes_on_the_results": {"notes": ["Within 1.5 eV of the Fermi level the density of states, per eV and atom and averaged over about 0.1 eV, is highest (1.57) at −1.20 eV. Within 1.5 eV of the Fermi level it is lowest (0.084) at +1.15 eV.", "The rest of the states lies in shells that aren't named, such as most elements' outer s, or in no orbital, as between the atoms. At the Fermi level it is so large that the named shells are a poor description. Most metals' empty p shells aren't projected on, so their neighbours' counts and shares take in part of that weight."]}, "run_times": {"this_property": ["Our DFT code, r²SCAN single point with density of states, 2 runs (4 atoms, 576 k-points, 4,352-point k-mesh for the density of states): 20 to 22 s each on 4 vCPUs (AMD EPYC).", "Of these, the runs added for the analysis of the shells (methods run: r²SCAN) used 88 vCPU-seconds.", "Of these, the runs added for the analysis of the Fermi level (methods run: r²SCAN) used 80 vCPU-seconds.", "A calculation may also rest on runs that weren't added for it."]}}